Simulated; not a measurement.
{"formula": "Na2Y2HfS6", "space_group": "C2/m", "property": "refractive index and optical absorption", "method": {"name": "r²SCAN by independent particles, moved to HSE06's gap, without excitons, local fields, phonons or spin–orbit coupling", "program": "dft", "known_error": "In our tests on 54 crystals with direct gaps over 1.2 eV, it missed the refractive index measured below the gap by 3% on average, while Abbe numbers were about a quarter too high, and absorption near the edge was often only half the measured."}, "notes": ["The onsets share the error of HSE06's gap. In our tests on 150 semiconductors to which it gave 1 to 4 eV, HSE06 missed the measured gap by 0.3 eV on average, and was up to about 1 eV too narrow in ionic ones.", "Coordinates of k are in the reciprocal axes of the conventional cell.", "The remaining notes are on the crystal's structure and ground state.", "The gap in r²SCAN is typically 20 to 30% too narrow, by our tests."], "values": {"refractive_index_at_long_wavelengths": 2.28, "electronic_permittivity": 5.2, "refractive_index_at_589_nm": 2.41, "refractive_index_at_589_nm_by_polarisation": {"perpendicular to the ab plane": 2.27, "along a": 2.47, "along b": 2.49}, "birefringence_at_long_wavelengths": 0.173, "birefringence_at_589_nm": 0.221, "abbe_number": 12, "onset_of_direct_absorption_at_1_per_μm_eV": 3.59, "onset_above_band_gap_eV": 0.65, "onset_of_direct_absorption_at_10_per_μm_eV": 3.83, "direct_absorption_at_589_nm_per_μm": 0, "efficiency_of_an_ideal_solar_cell_0.5_μm_thick_by_direct_absorption_percent": 0.8}, "structure": {"cell": {"a": 6.761, "b": 11.577, "c": 7.036, "beta": 108.66}, "sites": [["Na", "4g", 0, 0.1693, 0], ["Y", "4h", 0, 0.3341, 0.5], ["Hf", "2c", 0, 0, 0.5], ["S", "4i", 0.2378, 0, 0.2813], ["S", "8j", 0.2304, 0.1587, 0.7201]], "relaxed_in": "r²SCAN", "starting_structure": "a calculated one from the Alexandria database"}, "ground_state": {"method": "r²SCAN", "program": "dft", "energy_above_hull_meV_per_atom": 11, "magnetic_order": "none"}, "notes_on_the_results": {"notes": ["Every transition is moved up by 0.59 eV, which makes the least direct gap 3.30 eV, as in HSE06. The band gap in HSE06 is 2.95 eV, and without phonons nothing is absorbed between the two.", "The transition across r²SCAN's least direct gap, at a point near k = (0, 0.85, 0), is forbidden or nearly so: its Kane energy 2|p|²/m is under 0.01 eV. The first transition at that point whose mean Kane energy is 1 eV or more lies 0.64 eV higher.", "Some polarisation reaches 1 per μm at 3.55 eV, and at 3.70 eV all of them do, a spread of 0.15 eV. The first polarisation lies nearly perpendicular to the ab plane and the last along b, 90° apart.", "Up to 10 eV, the mean ε₂, smoothed by 0.1 eV, has peaks of 11 at 4.1 eV, 4.2 at 5.3 eV and 8.8 at 7.0 eV.", "Sunlight (AM1.5G) offers 2.2 mA/cm² above the band gap of 2.95 eV, of which a film 500 nm thick on a mirror, with no reflection at its front, absorbs 0.4 by direct transitions. With only the radiative loss of a perfect absorber with that gap, a film's efficiency would be 0.8%. With so indirect a gap a real film also absorbs with a phonon's help, as silicon does, and could be far more efficient.", "Spin–orbit coupling, which is left out, narrows the band gap by 0.05 eV, but hardly changes the least direct one."]}, "run_times": {"this_property": ["HSE06 single point with band energies (11 atoms, 36 k-points, bands at 5 k-points): 15 s on 16 vCPUs (Intel Xeon).", "r²SCAN single point with independent-particle optics (11 atoms, 64 k-points, 115 bands, k·p interpolation between the k-points): 1.8 min on 4 vCPUs (Intel Xeon).", "r²SCAN single point with independent-particle optics (11 atoms, 64 k-points, 1 k-point for the optics, 37 empty bands): 34 s on 4 vCPUs (Intel Xeon).", "Together these used 13 vCPU-minutes."]}}